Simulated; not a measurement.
{"formula": "SrGeOSe2", "space_group": "P2_12_12_1", "property": "electronic permittivity and Born charges", "method": {"name": "HSE06 perturbation theory, with the ions held, on the structure from r²SCAN", "program": "dft", "known_error": "In our tests of HSE06 on 19 crystals without moments, the electronic permittivity was typically 2% from the measured one, and at worst 35% too low."}, "notes": ["Those differ slightly, which adds to the error of any difference between the runs, and can by itself fail a check.", "The indices and the reflectance, at normal incidence, hold well below the gap and above the vibrations, and the polarisability is by Clausius and Mossotti's relation. A single permittivity is a mean over directions, and the single index and the reflectance follow from the mean electronic permittivity. The principal indices are listed lowest first, and the birefringence is their spread.", "Tensors have x along a and y in the plane of a and b, and a Born tensor is that of the atom at its site's listed position, with a row for each direction of the field. An element's sites are numbered in the structure's order.", "The structure's stability wasn't tested in HSE06.", "The remaining notes are on the crystal's structure and ground state.", "The gap in r²SCAN is typically 20 to 30% too narrow, by our tests."], "caution": "Some of these results are doubtful; see the notes after them.", "values": {"electronic_permittivity": 4.48, "refractive_index": 2.12, "principal_refractive_indices": [2.017, 2.14, 2.19], "birefringence": 0.172, "reflectance_below_the_gap": 0.128, "electronic_polarisability_Å3_per_formula_unit": 16.0, "electronic_permittivity_tensor": [[4.07, 0, 0], [0, 4.8, 0], [0, 0, 4.58]], "born_charges_e": [{"site": "Sr", "mean": 2.58, "tensor": [[2.47, 0.21, -0.22], [-0.12, 2.73, -0.05], [0.05, 0.42, 2.56]]}, {"site": "Ge", "mean": 3.05, "tensor": [[2.6, -0.16, 0.19], [0.6, 3.43, 0.14], [-0.52, -0.17, 3.11]]}, {"site": "O", "mean": -2.45, "tensor": [[-2.44, 0.73, -1.0], [0.85, -2.63, 0.48], [-0.93, 0.19, -2.28]]}, {"site": "Se1", "mean": -1.56, "tensor": [[-1.39, -0.01, 0.14], [-0.03, -1.55, -0.09], [0.33, -0.02, -1.74]]}, {"site": "Se2", "mean": -1.62, "tensor": [[-1.25, 0.01, -0.09], [-0.2, -1.97, -0.07], [-0.1, -0.08, -1.65]]}]}, "structure": {"cell": {"a": 4.695, "b": 8.38, "c": 12.666}, "sites": [["Sr", "4a", 0.0816, 0.0668, 0.146], ["Ge", "4a", 0.2325, 0.3393, 0.5671], ["O", "4a", 0.0209, 0.82, 0.0384], ["Se", "4a", 0.0777, 0.2502, 0.7297], ["Se", "4a", 0.079, 0.4132, 0.0324]], "relaxed_in": "r²SCAN", "starting_structure": "a calculated one from the Open Quantum Materials Database"}, "ground_state": {"method": "r²SCAN", "program": "dft", "energy_above_hull_meV_per_atom": 0, "magnetic_order": "none"}, "notes_on_the_results": {"notes": ["The field's k-mesh was a little too coarse. So HSE06's response is corrected by two thirds of the change that r²SCAN shows from that mesh to a converged one, since HSE06's electronic permittivity changed by about that share in our tests. Uncorrected, the mean electronic permittivity is 4.42."]}, "run_times": {"this_property": ["HSE06 single point (20 atoms, 12 k-points): 36 s on 16 vCPUs (AMD EPYC).", "HSE06 DFPT permittivity and Born charges with their ground state (20 atoms, 12 k-points): 21 min on 32 vCPUs (AMD EPYC).", "r²SCAN DFPT permittivity and Born charges with their ground state (20 atoms, 12 k-points): 2.0 min on 16 vCPUs (AMD EPYC).", "r²SCAN DFPT permittivity and Born charges with their ground state (20 atoms, 36 k-points, further k-points of its own for the field's response): 46 s on 16 vCPUs (AMD EPYC).", "Together these used 12 vCPU-hours."]}}